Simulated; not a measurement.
{"property": "adsorption energy", "adsorbate": "Hf(NMe2)4", "adsorbate_name": "tetrakis(dimethylamido)hafnium", "adsorbate_formula": "C8H24HfN4", "surface": "bare amorphous HfO₂", "series": ["Adsorption of Hf(NMe2)4 on bare HfO₂, changing its form and face", "Adsorption of Hf(NMe2)4 on amorphous HfO₂, changing how the surface is ended"], "definition": "The energy of the slab with one adsorbate, less those of the relaxed clean slab and the free adsorbate, so that a negative one means binding. It has no zero-point, thermal or spin–orbit term.", "method": "Plane-wave PAW DFT, with a dipole correction and Gaussian smearing of 0.01 eV, extrapolated to none. r²SCAN+rVV10 relaxed the slabs at a cutoff of 570 eV with the Γ point. rev-vdW-DF2, RPBE-D3, HSE06-D3 and ωB97M-V are self-consistent single points on those structures, at 510 eV (570 for ωB97M-V). D3 is the dftd3 library's, with zero damping for RPBE and Becke–Johnson damping for HSE06. The free adsorbate is in a box, at Γ, relaxed from a conformer that the learned potential OrbMol chose. The DFT code's cutoffs are the middle of a smooth edge, and its single points have its search for lower electronic states. The slab's runs have no spin, and that with the adsorbate was tested for a magnetic state.", "slab": "The slab was cut from a glass that the learned potential PET-MAD-S 1.6 quenched from the melt, and that r²SCAN+rVV10 relaxed to zero stress. Its lower part is held, and carries three split water molecules. That potential placed the water, and annealed the slab, and r²SCAN+rVV10 then chose among several forms. Its cell has 59 O, 28 Hf and 6 H, and one adsorbate on one side, which is 0.84 per nm².", "search": "The learned potential PET-MAD with D3 and another learned potential proposed poses from 240 starts and 48 further moves. DFT took a few steps in 10 trials, and went on to relax 3. The search was for the whole molecule, and didn't look for its reactions, whose products may lie much lower. Starts were put in contact, so a barrier may lie between the gas and a structure here.", "known_errors": "Against 25 measured energies of small molecules on bare MgO, TiO₂ and ZnO, r²SCAN+rVV10 passed our check. It missed them by 0.12 eV on average (20% of their mean), always binding too strongly, and changes between like cases by 0.08 eV (23%). The other methods' errors in the energies were 9% in rev-vdW-DF2, 17% in RPBE-D3, 24% in HSE06-D3 and 19% in ωB97M-V. None of those adsorbates had Hf, so this case counts as unchecked. In 76 adsorptions of molecules on silicon and, less often, its oxide and nitride, mostly weak ones, the mean differences from our values corrected to CCSD(T) were 8% (0.05 eV) for r²SCAN+rVV10, 10% for rev-vdW-DF2, 12% for ωB97M-V, 15% for RPBE-D3 and 17% for HSE06-D3. In 70 random cases, two searches that were at least as thorough as this one differed by over 0.05 eV in five (by up to 1.2 eV, or about 50%), and in a sixth only one of them found a minimum with the molecule whole. So a lower structure is missed in a few per cent or more. In 25 cases, 1.3 to 2 times the area moved the energy by 0.02 eV on average (1%), and 0.19 at most. In 27 cases on nine crystalline faces, a slab half as thick again moved it by 0.01 eV on average (1%) and 0.08 at most, but on rutile TiO₂(110) the thickness moved it by up to 0.3 eV (12%). ", "notes": ["This is one patch of 1.2 nm² of one glass, whose sites differ from each other and from other patches'."], "adsorption_energy_eV": {"r²SCAN+rVV10": -3.87, "rev-vdW-DF2": -3.23, "RPBE-D3": -3.11, "HSE06-D3": -3.98, "ωB97M-V": -4.14}, "agreement": "The 5 functionals agree on the sign. They span 1.03 eV, or 27% of r²SCAN+rVV10's value.", "log10_of_the_desorption_rate_per_s": {"about": "Only an estimate, which takes the binding energy for the barrier. Its prefactor of 1e16 per second is assumed, and could be off by two or three powers of ten. Each 0.1 eV of error in the energy is about another, and r²SCAN+rVV10 mostly binds too strongly, so the true rate is probably higher, and may lie outside the range. A reaction may come first.", "150 °C": {"r²SCAN+rVV10": -30, "range_over_the_functionals": [-33, -21]}, "300 °C": {"r²SCAN+rVV10": -18, "range_over_the_functionals": [-20, -11]}}, "in_r²SCAN+rVV10": {"geometry": {"about": "A bond here is a distance within 0.4 Å of the sum of two covalent radii, or 0.3 Å with H.", "binding": "2 of its N are each bonded to 1 Hf of the surface; its Hf is bonded to 2 O of the surface.", "bonds_to_the_surface": {"adsorbate N (which had bonds to 2 C and 1 Hf) to surface Hf (which had bonds to 5 O)": {"ang": [2.23], "bond_index_ICOBI": [0.52]}, "adsorbate N (which had bonds to 2 C and 1 Hf) to surface Hf (which had bonds to 6 O)": {"ang": [2.26], "bond_index_ICOBI": [0.54]}, "adsorbate Hf (which had bonds to 4 N) to surface O (which had bonds to 2 Hf)": {"ang": [2.23, 2.33], "bond_index_ICOBI": [0.46, 0.34]}}, "height_of_its_lowest_N_over_the_outermost_O_ang": 0.22, "its_most_changed_bonds_free_and_adsorbed_ang": {"Hf–N": [[2.034, 2.308], [2.035, 2.233], [2.034, 2.065], [2.034, 2.049]], "C–N": [[1.445, 1.479], [1.449, 1.482], [1.445, 1.462], [1.449, 1.463]]}, "largest_move_in_the_slab_but_for_H_ang": {"O": 0.45}, "shortest_distance_to_its_periodic_images_ang": 3.8}, "parts_of_the_energy_eV": {"straining_the_slab": 1.39, "straining_the_adsorbate": 2.41, "between_its_periodic_images_without_the_slab": -0.03, "joining_the_two_in_those_shapes": -7.64}, "rVV10's_term_within_the_whole_eV": -0.98, "bader_charges_e": {"net_on_the_adsorbate's_atoms": 0.15, "at_its_closest_bonds_before_and_after": {"surface Hf (which had bonds to 5 O)": [2.66, 2.63], "adsorbate N (which had bonds to 2 C and 1 Hf)": [-1.27, -1.26], "surface Hf (which had bonds to 6 O)": [2.65, 2.66], "adsorbate Hf (which had bonds to 4 N)": [2.4, 2.54]}}, "dipole_of_the_free_adsorbate_debye": 0.01, "shift_of_the_vacuum_level_on_adsorption_eV": -0.55, "other_relaxed_structures": [{"binding": "3 of its N are each bonded to 1 Hf of the surface; its Hf is bonded to 3 O of the surface. Within the slab 1 Hf–O bond formed.", "closest_bonds": ["adsorbate N (which had bonds to 2 C and 1 Hf) to surface Hf (which had bonds to 5 O), 2.26 Å", "adsorbate Hf (which had bonds to 4 N) to surface O (which had bonds to 2 Hf), 2.22 Å"], "energy_from_the_same_zero_eV": -3.83}], "structure": {"about": "In Å, from the slab's nearest atom, with z along the outward normal.", "cell_ang": [[11.045, 0.0, 0.0], [-0.301, 10.819, 0.0], [0.0, 0.0, 35.0]], "adsorbate": ["Hf -0.26 1.34 1.76", "C 0.13 1.81 4.82", "N 0.14 2.39 3.49", "C 0.74 3.71 3.55", "H 1.14 1.82 5.27", "H -0.53 2.36 5.51", "H -0.20 0.77 4.79", "H 0.11 4.42 4.11", "H 0.91 4.12 2.56", "H 1.72 3.68 4.07", "C -3.13 2.13 0.76", "N -1.77 2.71 0.69", "C -1.80 3.94 1.51", "H -3.87 2.75 0.22", "H -3.15 1.12 0.35", "H -3.48 2.08 1.80", "H -0.88 4.51 1.37", "H -1.90 3.70 2.57", "H -2.64 4.58 1.22", "C 2.82 1.14 2.59", "N 1.78 0.43 1.85", "C 1.82 -0.98 2.20", "H 2.84 2.19 2.32", "H 3.81 0.70 2.37", "H 2.65 1.07 3.67", "H 1.08 -1.54 1.63", "H 2.81 -1.41 1.99", "H 1.60 -1.13 3.27", "C -1.86 -1.32 2.23", "N -1.60 0.05 2.62", "C -2.53 0.45 3.66", "H -1.19 -1.65 1.45", "H -1.77 -2.01 3.09", "H -2.89 -1.44 1.85", "H -2.39 1.49 3.94", "H -3.57 0.33 3.31", "H -2.43 -0.17 4.56"], "nearest_atoms_of_the_slab": ["O 0.00 0.00 0.00", "Hf 1.91 0.87 -0.34", "Hf -1.37 3.01 -1.51", "O -2.27 4.86 -1.03", "O 1.16 2.67 0.47", "O -1.81 -2.51 -0.81", "O -1.68 1.00 -1.73", "O 3.61 -0.14 -0.08", "O -4.20 -0.58 -1.29", "O 0.30 5.34 -1.00", "O -3.28 2.92 -2.51", "Hf -3.51 0.84 -2.74", "Hf -3.89 4.92 -2.18", "O -5.50 1.47 -2.34", "Hf -0.59 -0.81 -1.83", "O -5.87 4.49 -2.04", "Hf -1.18 6.63 -1.46", "Hf 1.82 4.03 -0.89", "O 0.52 2.85 -2.10", "O -4.67 6.56 -1.10", "O 3.08 2.31 -1.42", "Hf -6.21 -0.28 -1.52", "O 3.13 5.47 -0.32"]}}, "orbital_levels_from_the_vacuum_eV": {"about": "A thin slab's edges differ from a thick crystal's, and may be those of either face. An empty level within 1.2 eV of the vacuum is left out.", "r²SCAN+rVV10": {"clean_slab_over_the_whole_zone": {"highest_filled": -7.07, "lowest_empty": -2.8}, "free_adsorbate": {"highest_filled": -4.74}, "with_the_adsorbate_on_the_mesh": {"highest_filled": -4.81, "lowest_empty": -2.39, "shares_of_those_on_the_adsorbate": [0.98, 0.07]}}, "HSE06": {"clean_slab_over_the_whole_zone": {"highest_filled": -7.76, "lowest_empty": -2.43}, "free_adsorbate": {"highest_filled": -5.38}, "with_the_adsorbate_on_the_mesh": {"highest_filled": -5.41, "lowest_empty": -2.06, "shares_of_those_on_the_adsorbate": [0.98, 0.09]}}}, "runs_below": "They are those on the slab with its adsorbate, and any that ran out of memory. The references' had like inputs, and are left out with their warnings. The first steps were stopped after six on purpose, which the DFT code can call a failure.", "run_times": ["run in the DFT code that needed more memory, 5 runs: 73 to 832 s each on 8 vCPUs (AMD EPYC, Intel Xeon).", "relaxations with a learned potential, and not DFT (130 atoms): 87 s on one shared H100.", "search for poses with the learned potential PET-MAD-S 1.6.0 and D3 (130 atoms): 1,337 s on 16 vCPUs (Intel Xeon).", "r²SCAN+rVV10 first steps from several poses in the DFT code, 3 runs (130 atoms): 423 to 1,276 s each on 8 vCPUs (Intel Xeon).", "r²SCAN+rVV10 relaxation, 3 runs (130 atoms): 350 to 488 s each on 8 vCPUs (Intel Xeon).", "r²SCAN+rVV10 single point, 2 runs (130 atoms): 148 to 320 s each on 16 vCPUs (AMD EPYC, Intel Xeon).", "rev-vdW-DF2 and RPBE single points (130 atoms): 61 s on 8 vCPUs (AMD EPYC).", "HSE06 single point (130 atoms): 634 s on 8 vCPUs (AMD EPYC).", "ωB97M-V single point (130 atoms): 1,207 s on 16 vCPUs (AMD EPYC)."]}